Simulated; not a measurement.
{"step": "PtO(cod)* → PtO* + cod*", "abbreviations": {"cod": "1,5-cyclooctadiene, C8H12"}, "face": "Pt(111)", "about": "Part of a network of reactions for the thermal atomic layer deposition of Pt on itself. The slab was cut from the crystal at rev-vdW-DF2's lattice (a = 3.954 Å), and is 6.8 Å thick, with its lowest 50% of atoms held. In rev-vdW-DF2's tests of this slab with Cl, CO and an adatom, a finer k-mesh than the energies' moved an energy of adsorption by up to 0.02 eV (1.5%), a wider cell (where the site was the same) by 0.03 eV (1.7%), and more held layers by 0.04 eV (2.7%), where the percentages are of those energies' mean size.", "method": "Plane-wave PAW DFT in our DFT code. rev-vdW-DF2 made the structures and vibrations, from starts that learned potentials proposed, and r²SCAN+rVV10, optB88-vdW and RPBE are single points on those structures. optB88-vdW is close kin to rev-vdW-DF2, so their agreement shows little, and RPBE has no dispersion, so it binds large fragments too weakly. A star marks what is adsorbed. Each fragment is alone in its cell on a clean face, where a film that grows is crowded and rough. Energies are electronic, with no zero-point energy unless they say so. The slab is Pt100, with its lowest 50 atoms held, in a cell of 1.69 nm² by 25 Å, with a dipole correction. Its k-mesh is 2×2 shifted for structures and 2×2 shifted for energies, which are extrapolated from a Gaussian smearing of 0.2 eV. Each energy had a search for lower electronic states. rev-vdW-DF2's also tested for a magnet, and the other methods have spin only where it found one. Wavenumbers are with the slab held still, so by the reduced mass the stretch of a bond to one of its atoms is too low, by up to about half where that atom is much the lighter. Reactants and products are each at their lowest found, and apart, from runs that aren't among those timed here. Atoms count as bonded within 1.22 times the sum of their covalent radii plus 0.1 Å, and hollows of different stacking aren't told apart.", "search": "The learned potential PET-MAD began 64 scans, and refined the lowest, which it also tried at 24 other places. Another learned potential climbed from 32 copies of the lowest tops. DFT tried 1 of the lowest paths, and a lower one may exist. Moves between sites and conformers are taken to be faster than the step. One calculator jumped between all these structures, which is the likely cause of any warning on its trajectory's energy.", "known_errors": ["Against 15 barriers of small molecules on Ru, Rh, Ir and NiAl, derived from measurements (three are those of functionals that match molecular beams, one of them RPBE), the mean absolute error was 0.41 eV (46% of the mean size) in rev-vdW-DF2, 0.50 (55%) in r²SCAN+rVV10, 0.35 (39%) in optB88-vdW and 0.16 (18%) in RPBE. On average rev-vdW-DF2 put the 7 from the gas 0.56 eV (77%) too low, the 5 splittings on the surface 0.29 eV (31%) too low and the 3 recombinations 0.28 eV (22%) too high. In rev-vdW-DF2, 29 differences between them of over 0.2 eV (0.87 on average) were 58% off, and 86% had the right sign. So rev-vdW-DF2 missed our pass mark (0.2 eV and 25%, with differences under 50% off and 85% right in sign). RPBE met it. Trends between faces are barely tested. No measured case had a halogen, a precursor or a large ligand, or was on Mo or a silicide.", "In all 26 whole reactions that were checked against tabulated enthalpies (of metal halides, carbonyls and RuO₄), all four methods put the way from the gaseous precursor to the film too far uphill, by a mean 1.6 to 1.9 eV a molecule (47% to 57% of the mean size). Their spread doesn't show this error, and how it's shared among the steps is unknown.", "A random 162 steps were searched again on PET-MAD alone, about three times as hard and from another seed. In rev-vdW-DF2 its top was over 0.1 eV lower (about 14% of a typical barrier) in 24, and that much higher in 11. Only 10 of the lower ones were converged saddles that lead to the products, and those were at most 0.5 eV lower.", "As a test of the program alone, VASP made r²SCAN+rVV10 single points on the same structures for 1099 steps of smaller fragments without spin. Its barriers differed from our DFT code's by a mean 0.004 eV (0.6% of their mean size), and by at most 0.03."], "outcome": "The top is a saddle that was converged on DFT's forces, with a negative curvature along its mode. DFT relaxations from its two sides gave the structures before and after it. Those could stop at 0.05 eV/Å, so either may be a shelf and no true minimum. It's the highest point of a path of several stages, not all of which DFT followed.", "top_above_the_reactants_eV": {"rev-vdW-DF2": 1.79, "r²SCAN+rVV10": 1.78, "optB88-vdW": 1.77, "RPBE": 2.47, "range": "0.70 eV, 36% of their mean size (0.02 eV without RPBE)"}, "reaction_energy_eV": {"rev-vdW-DF2": 0.55, "r²SCAN+rVV10": 0.58, "optB88-vdW": 0.61, "RPBE": 1.0, "range": "0.45 eV, 66% of their mean size (0.06 eV without RPBE)", "signs": "agree"}, "rates": {"about": "By transition-state theory, at kT/h over the highest in free energy of the top and the two sides, with no tunnelling, diffusion or count of equivalent paths. Where two fragments meet, a constant is per site, and is to be multiplied by both coverages. The adsorbate's atoms vibrate harmonically on a rigid slab, with imaginary modes and those under 50 cm⁻¹ raised to that, which understates the entropy of what is loosely bound.", "°C": [200, 300, 400], "forward": {"rev-vdW-DF2_zero_point_change_to_the_top_eV": -0.1, "rev-vdW-DF2_prefactor_over_the_top_at_300_°C_per_s": "2.4e+12", "log10_rate_constant_per_s": {"rev-vdW-DF2": [-5.7, -2.5, -0.2], "r²SCAN+rVV10": [-5.5, -2.3, -0.1], "optB88-vdW": [-5.4, -2.3, 0.0], "RPBE": [-12.9, -8.4, -5.3], "range": [7.5, 6.1, 5.3], "range_without_RPBE": [0.3, 0.2, 0.2]}}, "backward": {"rev-vdW-DF2_zero_point_change_to_the_top_eV": -0.03, "rev-vdW-DF2_prefactor_over_the_top_at_300_°C_per_s": "6.3e+12", "log10_rate_constant_per_s": {"rev-vdW-DF2": [-0.2, 2.1, 3.8], "r²SCAN+rVV10": [0.4, 2.6, 4.2], "optB88-vdW": [0.7, 2.9, 4.4], "RPBE": [-2.6, 0.2, 2.1], "range": [3.3, 2.7, 2.3], "range_without_RPBE": [0.9, 0.8, 0.6]}}}, "in_rev-vdW-DF2": {"apart": {"PtO(cod)*": "Pt to 2 Pt; O to 2 Pt", "PtO*": "Pt to 3 Pt", "cod*": "C to 1 Pt (×4)"}, "along_the_path": {"before": {"eV_against_the_top_on_the_structures_mesh": -0.72, "parting_Pt1–C12_Å": 2.09, "bonded": "Pt to 3 Pt; C to 1 Pt (×3); O to 1 Pt"}, "top": {"eV_against_the_top_on_the_structures_mesh": 0.0, "parting_Pt1–C12_Å": 2.87, "bonded": "Pt to 3 Pt; C to 1 Pt (×3); O to 1 Pt"}, "after": {"eV_against_the_top_on_the_structures_mesh": -0.32, "parting_Pt1–C12_Å": 3.5, "bonded": "Pt to 4 Pt; C to 1 Pt (×4); O to 1 Pt"}}, "at_the_top": {"bonds_to_the_slab_Å": {"Pt1–Pt(s)": [2.53, 2.54, 2.78], "C2–Pt(s)": [2.21], "C4–Pt(s)": [2.21], "C14–Pt(s)": [2.22], "O22–Pt(s)": [1.99]}, "own_bonds_Å": {"C2–C4": 1.42, "C4–C6": 1.51, "C6–C9": 1.54, "C9–C12": 1.5, "C12–C14": 1.41, "C14–C16": 1.52, "C2–C19": 1.51, "C16–C19": 1.54, "Pt1–O22": 1.94}, "bader_charge_e": -0.06, "bader_charges_e": {"Pt1": 0.28, "C2": -0.05, "C4": -0.06, "C6": 0.04, "C9": 0.05, "C12": -0.05, "C14": -0.05, "C16": 0.03, "C19": 0.05, "O22": -0.67}, "work_function_eV": {"clean": 5.94, "with_it": 4.82}, "d_band_centre_of_the_bonded_atoms_when_clean_eV": -2.17, "largest_move_of_a_slab_atom_Å": 0.39, "wavenumbers_cm-1": "114i 68 77 90 97 127 140 155 170 189 206 261 284 303 359 395 410 445 506 518 631 665 684 715 782 806 827 841 861 940 946 965 998 1019 1036 1125 1158 1183 1189 1215 1243 1252 1283 1299 1327 1347 1355 1366 1371 1385 1414 1427 1438 1449 2817 2853 2884 2900 2909 2918 2919 2951 2961 2971 2973 2980", "structure_Å": "Pt1 0.00 0.00 1.85; C2 1.81 -5.28 2.44; H3 1.78 -6.38 2.33; C4 0.52 -4.68 2.44; H5 -0.30 -5.39 2.31; C6 0.05 -3.46 3.18; H7 -0.63 -2.88 2.52; H8 -0.59 -3.84 4.00; C9 1.04 -2.47 3.81; H10 1.63 -3.00 4.59; H11 0.43 -1.73 4.35; C12 2.01 -1.73 2.95; H13 1.99 -0.63 2.99; C14 3.21 -2.27 2.44; H15 4.00 -1.51 2.32; C16 3.82 -3.57 2.93; H17 4.38 -3.31 3.85; H18 4.61 -3.85 2.21; C19 3.01 -4.84 3.24; H20 3.73 -5.67 3.22; H21 2.65 -4.80 4.29; O22 -0.06 1.92 2.04; Pt(s) -0.09 -2.15 0.09; Pt(s) -1.64 0.18 -0.09; Pt(s) 1.58 0.19 -0.12; Pt(s) 1.33 -4.63 0.38; Pt(s) 2.79 -2.27 0.26; Pt(s) -0.04 2.62 0.18"}}, "notes": ["Whatever has over nine atoms other than H is in a wider cell than the rest. Each energy is taken against its own cell's clean slab."], "run_times": ["a search for a fragment's poses with the learned potential PET-MAD (122 atoms): 1,451 s on 16 vCPUs (Intel Xeon).", "a search for a step's saddles with the learned potential PET-MAD (122 atoms): 7,515 s on 16 vCPUs (Intel Xeon).", "rev-vdW-DF2 search for a saddle and its ends in our DFT code, with the learned potential PET-MAD choosing the steps (122 atoms): 4,189 s on 16 vCPUs (Intel Xeon).", "rev-vdW-DF2 relaxation of a slab in our DFT code (100 atoms): 124 s on 16 vCPUs (Intel Xeon).", "rev-vdW-DF2 single point on a slab in our DFT code, with a search for lower electronic states, 3 runs (100 to 122 atoms): 39 to 829 s each on 16 vCPUs (AMD EPYC).", "r²SCAN+rVV10 single point on a slab in our DFT code, with a search for lower electronic states, 2 runs (100 to 122 atoms): 258 to 339 s each on 16 vCPUs (AMD EPYC).", "optB88-vdW single point on a slab in our DFT code, with a search for lower electronic states, 2 runs (100 to 122 atoms): 83 to 221 s each on 16 vCPUs (AMD EPYC, Intel Xeon).", "RPBE single point on a slab in our DFT code, with a search for lower electronic states, 2 runs (100 to 122 atoms): 98 to 174 s each on 16 vCPUs (AMD EPYC, Intel Xeon).", "searches for saddles and their ends with a learned potential, and not DFT (122 atoms): 39 s on one shared H100.", "rev-vdW-DF2 force constants of an adsorbate by finite differences in our DFT code, 4 runs (122 atoms): 1,229 to 3,130 s each on 16 vCPUs (AMD EPYC, Intel Xeon)."]}